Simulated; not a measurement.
{"formula": "K2HfBr5Cl", "space_group": "I4mm", "property": "refractive index and optical absorption", "method": {"name": "r²SCAN+rVV10 by independent particles, moved to HSE06's gap, without excitons, local fields, phonons or spin–orbit coupling", "program": "dft", "known_error": "In our tests on 54 crystals with direct gaps over 1.2 eV, it missed the refractive index measured below the gap by 3% on average, while Abbe numbers were about a quarter too high, and absorption near the edge was often only half the measured."}, "notes": ["The onsets rest on HSE06's gap, which is too narrow in such halides, and leave out excitons, which lower a real edge and so take back part of that error. In our tests on five, that gap lay from 1.5 eV under the measured edge of absorption to 0.3 above it.", "The remaining notes are on the crystal's structure and ground state.", "The gap of a halide in r²SCAN+rVV10 is typically 25 to 35% too narrow, by our tests.", "With spin–orbit coupling a gap in r²SCAN+rVV10 is usually too narrow, so it needn't be nearer the real one than the gap without."], "caution": "Some of these results are doubtful; see the notes after them.", "values": {"refractive_index_at_long_wavelengths": 1.86, "electronic_permittivity": 3.46, "refractive_index_at_589_nm": 1.91, "refractive_index_at_589_nm_by_polarisation": {"across c": 1.92, "along c": 1.9}, "birefringence_at_long_wavelengths": 0.017, "birefringence_at_589_nm": 0.021, "abbe_number": 22, "onset_of_direct_absorption_at_1_per_μm_eV": 4.32, "onset_above_band_gap_eV": 0.11, "onset_of_direct_absorption_at_10_per_μm_eV": 4.65, "direct_absorption_at_589_nm_per_μm": 0, "efficiency_of_an_ideal_solar_cell_0.5_μm_thick_by_direct_absorption_percent": 0.0}, "structure": {"cell": {"a": 7.416, "c": 10.2}, "sites": [["K", "4b", 0, 0.5, 0], ["Hf", "2a", 0, 0, 0.2524], ["Br", "2a", 0, 0, -0.0022], ["Br", "8c", 0.2485, 0.2485, 0.249], ["Cl", "2a", 0, 0, 0.4903]], "relaxed_in": "r²SCAN+rVV10", "starting_structure": "a calculated one from the Alexandria database"}, "ground_state": {"method": "r²SCAN+rVV10", "program": "dft", "energy_above_hull_meV_per_atom": 18, "magnetic_order": "none"}, "notes_on_the_results": {"notes": ["Every transition is moved up by 0.76 eV, which makes the least direct gap 4.21 eV, as in HSE06. That is also its band gap.", "The transition across r²SCAN+rVV10's least direct gap, at Γ, is weak: its Kane energy 2|p|²/m is 0.07 eV, as a mean over polarisations (0.11 across c and 0.00 along c). That is summed over the 3 transitions within about 0.03 eV of the lowest. The first transition at that point whose mean Kane energy is 1 eV or more lies 0.42 eV higher.", "Some polarisation reaches 1 per μm at 4.30 eV, and at 4.39 eV all of them do, a spread of 0.08 eV. By axis, it is first reached at 4.39 eV across c and 4.30 eV along c.", "Up to 11 eV, the mean ε₂, smoothed by 0.1 eV, has peaks of 4.7 at 4.9 eV and 5.3 at 9.3 eV.", "Spin–orbit coupling, which is left out, narrows the least direct gap by 0.16 eV, and may move the onsets by as much."]}, "run_times": {"this_property": ["HSE06 single point with band energies (9 atoms, 16 k-points, bands at 3 k-points): 7 s on 16 vCPUs (AMD EPYC).", "r²SCAN+rVV10 single point with independent-particle optics (9 atoms, 75 k-points, 98 bands, k·p interpolation between the k-points): 68 s on 4 vCPUs (Intel Xeon).", "r²SCAN+rVV10 single point with independent-particle optics (9 atoms, 75 k-points, 1 k-point for the optics, 26 empty bands): 49 s on 4 vCPUs (Intel Xeon).", "Together these used 9.7 vCPU-minutes."]}}